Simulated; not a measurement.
{"formula": "TiPd4Al5", "space_group": "P4/mmm", "property": "lattice thermal conductivity", "of": {"temperature_K": 600}, "method": {"name": "the phonons' Boltzmann equation with three-phonon, four-phonon and isotope scattering but none by electrons, and wave-like tunnelling between branches, on forces from r²SCAN", "program": "The DFT code, phono3py 4.13 and FourPhonon 1.3, with our own scripts for the force constants", "known_error": "In our test on six metals, against the lattice's part in published calculations that have the electrons' scattering, three came within 15% and three were about 2 to 4 times too high, and four carbides and nitrides that we checked for their high values were 4 to 9 times too high."}, "notes": ["The crystal is taken as perfectly ordered, and any mixing of its elements on one kind of site, as in a solid solution, would usually lower the conductivity, and greatly if their masses differ widely.", "The conductivity is a mean over directions, for the perfect lattice as it is at 0 K, whether or not that survives to this temperature.", "The force constants were fitted to the forces in 82 randomly displaced supercells, without the long-range forces of Born charges, which need a gap.", "In r²SCAN the crystal has no gap, or one of under 0.1 eV. Heat that electrons carry, which is most of a good metal's, is left out, and so is their scattering of phonons. In our test, InAs, InSb and black phosphorus, whose calculated gaps are under 0.1 eV, came within 13% of their measured conductivities. Cu, TiC and θ-TaN came within 15% of the lattice's part in published calculations that have that scattering, but W was 4 times as high. Al was about 2 to 3.5 times as high as published even without it.", "The strongest bonds set the cubic forces' share, which says little of a loosely held atom.", "The carriers' medians are weighted by the heat that each mode carries, and that of the free path needn't be the product of the other two. These medians follow whichever modes still carry the heat, so more scattering can raise them.", "Branches are counted from the lowest at each wavevector.", "The phonons' mesh has 867 wavevectors, and a listed mode's share of the heat is that of all its equivalent wavevectors together. The modes nearest Γ also stand for the longer waves that the mesh misses, so their shares, and those of the lowest frequencies, depend on the mesh. The four-phonon rates are sampled at random, so the lifetime and share of a mode that is scattered mostly that way can be far off.", "Tunnelling between branches is in the conductivity, and is left out of the shares of the heat and of the medians. Tunnelling isn't calculated again for any figure in grains, with one isotope or without four-phonon scattering.", "The grains' walls are taken to scatter every phonon.", "The heat capacity and the diffusivity too are the vibrations' alone.", "The supercells' electrons are smeared by 0.2 eV, which weakens any anomaly that comes from the Fermi surface.", "Wavevectors q are in the reciprocal axes of the conventional cell."], "caution": "Some of these results are doubtful; see the notes after them.", "structure": {"cell": {"a": 2.998, "c": 16.244}, "sites": [["Ti", "1a", 0, 0, 0], ["Pd", "2g", 0, 0, 0.2108], ["Pd", "2g", 0, 0, 0.403], ["Al", "1d", 0.5, 0.5, 0.5], ["Al", "2h", 0.5, 0.5, 0.1141], ["Al", "2h", 0.5, 0.5, 0.3069]], "relaxed_in": "r²SCAN", "starting_structure": "a calculated one from the Alexandria database"}, "values": {"conductivity_W_per_m_K": 1.8, "conductivity_by_axis_W_per_m_K": {"a": 2.0, "b": 2.0, "c": 1.3}, "isotopically_pure_conductivity_W_per_m_K": 1.8, "conductivity_in_100_nm_grains_W_per_m_K": 1.5, "lattice_thermal_diffusivity_mm2_per_s": 0.63, "isochoric_heat_capacity_MJ_per_m3_K": 2.77, "heat_carriers": {"median_free_path_nm": 3.8, "median_speed_km_per_s": 2.0, "median_lifetime_ps": 2.3, "percent_of_heat_capacity_that_carries_half_the_heat": 2.5}, "frequency_below_which_heat_is_carried_cm-1": {"50%": 76, "90%": 262}, "percent_of_heat_by_frequency_cm-1": {"0 to 50": 33, "50 to 100": 30, "100 to 150": 14, "150 to 200": 5, "200 to 250": 5, "250 to 300": 11, "over 300": 2}, "percent_of_heat_by_branch": {"1": 12, "2": 10, "3": 20, "4": 6, "5": 9, "6": 5, "7 to 30": 39}, "modes_that_carry_the_most_heat": [{"branch": 3, "at": "q = (1/17, 0, 0)", "equivalent_wavevectors": 4, "frequency_cm-1": 37, "speed_km_per_s": 5.3, "lifetime_ps": 15, "percent_of_heat": 6.8}, {"branch": 3, "at": "q = (0, 0, 1/3)", "equivalent_wavevectors": 2, "frequency_cm-1": 36, "speed_km_per_s": 4.6, "lifetime_ps": 30, "percent_of_heat": 5.7}, {"branch": 5, "at": "q = (1/17, 0, 1/3)", "equivalent_wavevectors": 8, "frequency_cm-1": 58, "speed_km_per_s": 4.9, "lifetime_ps": 4.4, "percent_of_heat": 3.0}, {"branch": 1, "at": "q = (1/17, 0, 0)", "equivalent_wavevectors": 4, "frequency_cm-1": 22, "speed_km_per_s": 3.4, "lifetime_ps": 16, "percent_of_heat": 2.8}, {"branch": 2, "at": "q = (1/17, 0, 1/3)", "equivalent_wavevectors": 8, "frequency_cm-1": 34, "speed_km_per_s": 3.3, "lifetime_ps": 5.4, "percent_of_heat": 1.7}, {"branch": 2, "at": "q = (1/17, 0, 0)", "equivalent_wavevectors": 4, "frequency_cm-1": 23, "speed_km_per_s": 3.5, "lifetime_ps": 8.8, "percent_of_heat": 1.7}, {"branch": 2, "at": "q = (1/17, 1/17, 1/3)", "equivalent_wavevectors": 8, "frequency_cm-1": 36, "speed_km_per_s": 3.0, "lifetime_ps": 5.3, "percent_of_heat": 1.2}, {"branch": 1, "at": "q = (1/17, 1/17, 1/3)", "equivalent_wavevectors": 8, "frequency_cm-1": 28, "speed_km_per_s": 2.5, "lifetime_ps": 7.9, "percent_of_heat": 1.2}], "heat_capacity_weighted_anharmonic_linewidth_percent_of_frequency": 4.3, "that_linewidth_without_four_phonon_scattering_percent": 2.0, "cubic_forces_at_classical_thermal_displacements_percent_of_harmonic": 29, "four_phonon_percent_of_heat_carrying_phonons_scattering": 32, "tunnelling_percent_of_conductivity": 13}, "ground_state": {"method": "r²SCAN", "program": "dft", "energy_above_hull_meV_per_atom": 33, "magnetic_order": "none"}, "notes_on_the_results": {"notes": ["The conductivity would be 78% higher without four-phonon scattering, and 1% lower in the relaxation-time approximation. The rise without four-phonon scattering is more than those collisions' share suggests, partly since it rests on modes with little other scattering, which are sampled coarsely.", "Our own correction for the longest sound waves, which phono3py's mesh samples poorly, gives 10% of the conductivity.", "At 600 K its phonons are strongly damped. Heat then also shifts their frequencies, which is left out, and can change the value by a third or more.", "A separate calculation of its harmonic spectrum, by frozen waves, found no imaginary mode at its own wavevectors."]}, "run_times": {"this_property": ["Drawing of randomly displaced supercells: 1 s on 4 vCPUs (AMD EPYC).", "r²SCAN single point, 86 runs: from 24 s (30 atoms, 48 k-points) to 3.0 min (50 atoms, 75 k-points) on 16 vCPUs, summing to 88 min.", "phono3py and FourPhonon, phonon Boltzmann transport with three-phonon scattering and randomly sampled four-phonon processes, after a fit of force constants to given forces (10 atoms, 867 three-phonon q-points): 3.8 min on 16 vCPUs (AMD EPYC).", "Together these used 24 vCPU-hours."]}}